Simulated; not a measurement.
{"formula": "C22H28N2O4", "space_group": "P-1", "property": "refractive index and optical absorption", "method": {"name": "r²SCAN+rVV10 by independent particles, moved to HSE06's gap, without excitons, local fields, phonons or spin–orbit coupling", "program": "dft", "known_error": "In our tests on three crystals of molecules or rare-gas atoms the refractive index was 6 to 9% too high, partly because their relaxed cells are denser than the measured ones."}, "notes": ["Local fields, which are strong in a molecule or a molecular ion, would lower the index most along its bonds, and can halve the birefringence, though they hardly changed a carbonate's.", "The onsets rest on HSE06's gap, which is too narrow in such crystals, and leave out excitons, which lower a real edge and so take back much of that error, or reverse it. In our two tests, that gap lay 0.3 and 0.4 eV above the measured edge of absorption.", "Coordinates of k are in the reciprocal axes of the conventional cell.", "The remaining notes are on the crystal's structure and ground state.", "In a crystal of molecules, the gap in r²SCAN+rVV10 was typically 35 to 45% narrower than by G₀W₀ in our tests."], "caution": "Some of these results are doubtful; see the notes after them.", "structure": {"cell": {"a": 6.761, "b": 6.849, "c": 10.541, "alpha": 92.81, "beta": 99.28, "gamma": 101.68}, "sites": [["C", "2i", 0.012, 0.1618, 0.3465], ["C", "2i", 0.052, 0.6609, 0.677], ["C", "2i", 0.1042, 0.5003, 0.0399], ["C", "2i", 0.1163, 0.0234, 0.701], ["C", "2i", 0.1532, 0.2936, 0.0363], ["C", "2i", 0.2485, 0.6674, 0.7488], ["C", "2i", 0.2687, 0.5454, 0.4224], ["C", "2i", 0.3084, 0.0308, 0.7719], ["C", "2i", 0.363, 0.7662, 0.4405], ["C", "2i", 0.3775, 0.8539, 0.7964], ["C", "2i", 0.4195, 0.1396, 0.132], ["H", "2i", 0.0395, 0.1876, 0.0766], ["H", "2i", 0.0653, 0.1609, 0.6816], ["H", "2i", 0.1089, 0.5557, 0.1398], ["H", "2i", 0.1616, 0.1657, 0.403], ["H", "2i", 0.1455, 0.2388, 0.9358], ["H", "2i", 0.2242, 0.6025, 0.0027], ["H", "2i", 0.2757, 0.477, 0.5144], ["H", "2i", 0.29, 0.8435, 0.5066], ["H", "2i", 0.3205, -0.0086, 0.1005], ["H", "2i", 0.3453, 0.4663, 0.3585], ["H", "2i", 0.3472, 0.8322, 0.3482], ["H", "2i", 0.4088, 0.1734, 0.8089], ["H", "2i", 0.4524, 0.5373, 0.8243], ["H", "2i", 0.4737, 0.2094, 0.5206], ["O", "2i", 0.0587, 0.5257, 0.3636], ["O", "2i", 0.3079, 0.4954, 0.7692], ["N", "2i", 0.3577, 0.3012, 0.1074]], "relaxed_in": "r²SCAN+rVV10", "starting_structure": "a measured one from the Crystallography Open Database"}, "values": {"refractive_index_at_long_wavelengths": 1.76, "electronic_permittivity": 3.11, "refractive_index_at_589_nm": 1.82, "refractive_index_at_589_nm_by_polarisation": {"at 23° from c": 1.53, "at 24° from b": 1.89, "at 34° from a": 2.01}, "birefringence_at_long_wavelengths": 0.404, "birefringence_at_589_nm": 0.476, "abbe_number": 16, "onset_of_direct_absorption_at_1_per_μm_eV": 3.6, "onset_above_band_gap_eV": 0.06, "onset_of_direct_absorption_at_10_per_μm_eV": 3.64, "direct_absorption_at_589_nm_per_μm": 0, "efficiency_of_an_ideal_solar_cell_0.5_μm_thick_by_direct_absorption_percent": 0.9}, "ground_state": {"method": "r²SCAN+rVV10", "program": "dft", "energy_above_hull_meV_per_atom": 173, "magnetic_order": "none"}, "notes_on_the_results": {"notes": ["Every transition is moved up by 0.83 eV, which makes the least direct gap 3.60 eV, as in HSE06. The band gap in HSE06 is 3.54 eV, and without phonons nothing is absorbed between the two.", "The transition across r²SCAN+rVV10's least direct gap, at the zone-boundary point k = (0.5, −0.5, 0), is forbidden or nearly so: its Kane energy 2|p|²/m is under 0.01 eV. The first transition at that point whose mean Kane energy is 1 eV or more lies 0.97 eV higher. But absorption is strong just above that gap, so the transition across the least direct gap doesn't describe the edge.", "Some polarisation reaches 1 per μm at 3.60 eV, but from 4.04 to 4.40 eV none does, and only at 5.90 eV do they all. The first polarisation lies at 31° from b and the last at 15° from c, 86° apart. In between, the strongest absorption falls back to 0.00 per μm, at 4.23 eV.", "Up to 11 eV, the mean ε₂, smoothed by 0.1 eV, has peaks of 2.0 at 3.8 eV, 5.5 at 4.6 eV, 2.9 at 5.4 eV and 3.9 at 6.2 eV.", "A weaker band lies below the main absorption, and the onset at 1 per μm may be either's."]}, "run_times": {"this_property": ["HSE06 single point with band energies (56 atoms, 24 k-points, bands at 5 k-points): 24 s on 32 vCPUs (Intel Xeon).", "r²SCAN+rVV10 single point with independent-particle optics (56 atoms, 40 k-points, 198 bands, k·p interpolation between the k-points): 36 s on 16 vCPUs (AMD EPYC).", "r²SCAN+rVV10 single point with independent-particle optics (56 atoms, 40 k-points, 1 k-point for the optics, 75 empty bands): 26 s on 16 vCPUs (AMD EPYC).", "Together these used 29 vCPU-minutes."]}}